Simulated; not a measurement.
{"formula": "MgIn3", "space_group": "Pm-3m", "property": "surface energy and work function", "of": {"face": "(1 1 0)", "termination": "half a plane of In, with MgIn at 1.63 Å beneath it as cut"}, "method": {"name": "r²SCAN on a slab", "program": "dft", "known_error": "In our r²SCAN tests, work functions were 0.2 eV too low on average and up to 0.7 (37 faces of 16 crystals), and five elements' mean surface energies within 21% of measurement; compounds' are untested."}, "notes": ["The surface stress is rough: in our test on one face of a metal, it went from 0.8 to 1.9 N/m with the mesh and the thickness.", "The cut leaves half of one plane on each side, and a face that ends in a whole plane can have very different values.", "The cut breaks 20.1 In–In (3.25 Å) and 20.1 Mg–In (3.25 Å) bonds per nm², for the two new faces together.", "The slab is bare and stoichiometric. A learned potential (PET-OMat) chose its cut and starting positions, from which r²SCAN relaxed it. A reconstruction may have been missed, and no other thickness was tried."], "structure": {"cell": {"a": 4.598}, "sites": [["Mg", "1a", 0, 0, 0], ["In", "3c", 0, 0.5, 0.5]], "relaxed_in": "r²SCAN", "starting_structure": "a calculated one from the Materials Project", "slab": {"atoms": 40, "thickness_A": 16.3, "surface_cell": {"a": 6.5, "b": 9.2, "gamma": 90.0}}}, "values": {"surface_energy_J_per_m2": 0.47, "work_function_eV": 3.9, "tensile_surface_stress_averaged_over_directions_N_per_m": 0.4, "outer_atoms_move_out_from_slab_middle_A": {"In": -0.19}}, "ground_state": {"method": "r²SCAN", "program": "dft", "energy_above_hull_meV_per_atom": 15, "magnetic_order": "none"}, "notes_on_the_results": {"notes": ["Another cut of this face gives 0.49 J/m², as the mean of its two sides.", "Another cut of this face gives 0.47 J/m²."]}, "run_times": {"this_property": ["The learned potential PET-OMat, first guess at the structure, which DFT may not use (4 atoms): 7 s on 4 vCPUs (Intel Xeon).", "The learned potential PET-OMat, screening and relaxations of candidate slabs, 3 runs (at most 112 atoms): from 20 s (1 face) to 92 s (9 faces) on 16 vCPUs, summing to 2.4 min.", "r²SCAN relaxation in a fixed cell, 5 runs (cell with vacuum): from 15 s (12 atoms, 64 k-points, 4 steps) to 58 s (40 atoms, 24 k-points, 6 steps) on 16 vCPUs (AMD EPYC), summing to 3.0 min.", "r²SCAN single point, 4 runs (cell with vacuum): from 19 s (24 atoms, 81 k-points) to 87 s (40 atoms, 54 k-points) on 16 vCPUs (AMD EPYC), summing to 3.5 min.", "r²SCAN single point, 5 runs: from 11 s (4 atoms, 2,160 k-points) to 44 s (8 atoms, 1,080 k-points) on 4 vCPUs (AMD EPYC), summing to 2.0 min.", "Together these used 2.5 vCPU-hours.", "These runs were for 5 cuts of its faces together."]}}